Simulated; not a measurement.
{"formula": "In4GeSb2Te", "space_group": "I-42m", "property": "Seebeck coefficient against doping and temperature", "of": {"carriers": "electrons"}, "method": {"name": "Boltzmann equation at a constant relaxation time, on r²SCAN's bands with spin–orbit coupling and without rVV10", "program": "The DFT code and BoltzTraP2 26.3.1", "known_error": "In our tests on six undoped semimetals at 300 K, it had the wrong sign in four, and missed the measured coefficients by 9 to 177 μV/K. In later tests with the DFT code on ScAs and WSi₂, whose bands overlap by over 1 eV, it had the right signs, and missed their small coefficients by up to 7 μV/K. In our tests on 18 doped crystals with gaps under 1 eV in r²SCAN, it missed 76 measured coefficients by 24 μV/K in the median, and nine in ten by under 100."}, "notes": ["BoltzTraP2 interpolated the bands from 151 k-points that symmetry leaves distinct, and misses further points near the edges by about 5 meV.", "The undoped values hang on the gap, and the coefficient above all on the assumption that electrons and holes have the same relaxation time.", "Each mass is that of one parabolic band with as many electrons and the same conductivity or Seebeck coefficient. Those are of the electrons alone, and count the undoped crystal's own among them.", "The values without an axis are for grains of all orientations side by side.", "While one sign of carrier conducts, the coefficient depends on how the relaxation time changes with energy, and not on its length. The second set of values has scattering in proportion to the density of states, which in doped crystals missed measurements by more, nearly always falling short, and sometimes had the wrong sign.", "Doping only moves the Fermi level in the static crystal's bands, which is crude at 10²¹ per cm³. Phonon drag and polarons are left out, and whether the crystal can be so doped or so heated isn't calculated.", "The remaining notes are on the crystal's structure and ground state.", "Without spin–orbit coupling, a narrow gap in r²SCAN+rVV10 of a compound of Sb, Te, Hg or Tl can be too wide as well as too narrow.", "With spin–orbit coupling a gap in r²SCAN+rVV10 is usually too narrow, so it needn't be nearer the real one than the gap without."], "caution": "Some of these results are doubtful; see the notes after them.", "structure": {"cell": {"a": 6.442, "c": 12.903}, "sites": [["In", "8i", 0.2283, 0.2283, 0.1225], ["Ge", "2a", 0, 0, 0], ["Sb", "4d", 0, 0.5, 0.25], ["Te", "2b", 0, 0, 0.5]], "relaxed_in": "r²SCAN+rVV10", "starting_structure": "a calculated one from the Materials Project"}, "values": {"net_doping_per_cm3": [1e+18, 1e+19, 1e+20, 1e+21], "seebeck_coefficient_microvolt_per_K": {"300 K": [-66, -33, null, null], "600 K": [-86, -74, null, null], "900 K": [-82, -118, null, null]}, "seebeck_coefficient_with_scattering_by_density_of_states_microvolt_per_K": {"300 K": [5, 3, null, null], "600 K": [-12, 9, null, null], "900 K": [-15, 8, null, null]}, "seebeck_coefficient_by_axis_microvolt_per_K": {"a": {"300 K": [-65, -33, null, null], "600 K": [-86, -74, null, null], "900 K": [-84, -119, null, null]}, "c": {"300 K": [-70, -34, null, null], "600 K": [-88, -75, null, null], "900 K": [-79, -116, null, null]}}, "conductivity_over_relaxation_time_1e18_per_ohm_m_s": {"300 K": [0.76, 3.5, null, null], "600 K": [1.0, 3.3, null, null], "900 K": [1.7, 3.1, null, null]}, "conductivity_over_relaxation_time_by_axis_1e18_per_ohm_m_s": {"a": {"300 K": [0.81, 3.6, null, null], "600 K": [1.1, 3.4, null, null], "900 K": [1.8, 3.3, null, null]}, "c": {"300 K": [0.67, 3.3, null, null], "600 K": [0.93, 3.1, null, null], "900 K": [1.6, 2.9, null, null]}}, "undoped_seebeck_coefficient_microvolt_per_K": {"300 K": -76, "600 K": -69, "900 K": -71}, "undoped_seebeck_coefficient_with_scattering_by_density_of_states_microvolt_per_K": {"300 K": -42, "600 K": -22, "900 K": -19}, "undoped_seebeck_coefficient_by_axis_microvolt_per_K": {"a": {"300 K": -80, "600 K": -70, "900 K": -73}, "c": {"300 K": -68, "600 K": -67, "900 K": -67}}, "undoped_conductivity_over_relaxation_time_1e18_per_ohm_m_s": {"300 K": 0.3, "600 K": 0.86, "900 K": 1.7}, "undoped_conductivity_over_relaxation_time_by_axis_1e18_per_ohm_m_s": {"a": {"300 K": 0.32, "600 K": 0.9, "900 K": 1.7}, "c": {"300 K": 0.26, "600 K": 0.77, "900 K": 1.5}}, "undoped_carriers_of_each_sign_per_cm3": {"300 K": 2.5e+17, "600 K": 1.3e+18, "900 K": 3.6e+18}, "fermi_level_above_the_conduction_band_bottom_eV": {"300 K": [0.16, 0.39, null, null], "600 K": [0.17, 0.37, null, null], "900 K": [0.21, 0.33, null, null]}, "conductivity_mass_in_electron_masses": {"300 K": [0.037, 0.08, null, null], "600 K": [0.05, 0.085, null, null], "900 K": [0.073, 0.097, null, null]}, "seebeck_mass_in_electron_masses": {"300 K": [0.023, 0.052, null, null], "600 K": [0.032, 0.06, null, null], "900 K": [0.052, 0.079, null, null]}, "highest_power_factor_over_relaxation_time_1e10_W_per_m_K2_s": {"300 K": 0.51, "600 K": 3.5, "900 K": 11}, "doping_at_that_power_factor_per_cm3": {"300 K": 2e+19, "600 K": 3e+19, "900 K": 4e+19}, "seebeck_coefficient_at_that_power_factor_microvolt_per_K": {"300 K": -31, "600 K": -76, "900 K": -125}, "gap_of_these_bands_eV": 0.01}, "ground_state": {"method": "r²SCAN+rVV10", "program": "dft", "energy_above_hull_meV_per_atom": 6, "magnetic_order": "none"}, "notes_on_the_results": {"notes": ["The undoped crystal's own electrons and holes change the coefficient by 10 μV/K or more up to 10¹⁸ per cm³ at 600 K and up to 10¹⁹ at 900 K, and the second set's often at heavier doping and lower temperature too. Those values hang on the gap, and on giving electrons and holes the same relaxation time. r²SCAN usually makes a gap too narrow. HSE06 gives these bands a gap of 0.22 eV.", "The bands have next to no gap or overlap, against a gap of 0.16 eV without spin–orbit coupling. A narrow gap or an overlap can change much with the method, and these results with it.", "Within 0.3 eV of their bottom, the conduction bands have minima at Γ (one valley).", "A null Seebeck coefficient at one doping is where the Fermi level would lie over 0.5 eV beyond the gap, which wasn't calculated.", "The highest power factor is sought among the dopings of 10¹⁷ to 10²¹ per cm³ that give the coefficient the carriers' own sign, and leave the Fermi level within 0.5 eV of the gap. At 300, 600 and 900 K it is still rising at one of those limits. At 300 and 600 K its coefficient is under 100 μV/K in size, so the carriers' own conduction of heat would leave a poor thermoelectric."]}, "run_times": {"this_property": ["r²SCAN single point, 2 runs (8 atoms): 9 s (32 k-points) and 13 s (147 k-points) on 4 vCPUs (AMD EPYC).", "r²SCAN single point with band energies, 4 runs (8 atoms, 5×5×5 k-mesh): from 13 s (bands at 10 k-points) to 23 s (bands at 61 k-points) on 4 vCPUs (AMD EPYC), summing to 64 s.", "r²SCAN+SOC single point with band energies, 4 runs (8 atoms, 75 k-points): from 17 s (bands at 20 k-points) to 43 s (bands at 62 k-points) on 16 vCPUs (AMD EPYC), summing to 2.0 min.", "BoltzTraP2, band interpolation and Boltzmann transport (8 atoms, 10 bands, 151 irreducible k-points): 6 s on 4 vCPUs (AMD EPYC).", "BoltzTraP2, band interpolation and search for valleys (8 atoms, 10 bands, 151 irreducible k-points): 6 s on 4 vCPUs (AMD EPYC).", "Together these used 39 vCPU-minutes."]}}